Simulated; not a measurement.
{"formula": "BeSiO3", "space_group": "Ibam", "property": "refractive index and optical absorption", "method": {"name": "r²SCAN by independent particles, moved to HSE06's gap, without excitons, local fields, phonons or spin–orbit coupling", "program": "dft", "known_error": "In our tests on 54 crystals with direct gaps over 1.2 eV, it missed the refractive index measured below the gap by 3% on average, while Abbe numbers were about a quarter too high, and absorption near the edge was often only half the measured."}, "notes": ["The onsets share the error of HSE06's gap. In our tests on 19 crystals other than halides to which it gave over 6 eV, HSE06 missed the measured gap, mostly an edge of absorption, by 0.65 eV on average, and was usually too narrow.", "The remaining notes are on the crystal's structure and ground state.", "The gap in r²SCAN is typically 20 to 30% too narrow, by our tests."], "values": {"refractive_index_at_long_wavelengths": 1.56, "electronic_permittivity": 2.44, "refractive_index_at_589_nm": 1.57, "refractive_index_at_589_nm_by_polarisation": {"along a": 1.58, "along b": 1.57, "along c": 1.57}, "birefringence_at_long_wavelengths": 0.014, "birefringence_at_589_nm": 0.014, "abbe_number": 94, "onset_of_direct_absorption_at_1_per_μm_eV": 8.87, "onset_above_band_gap_eV": 1.32, "onset_of_direct_absorption_at_10_per_μm_eV": 9.35, "direct_absorption_at_589_nm_per_μm": 0, "efficiency_of_an_ideal_solar_cell_0.5_μm_thick_by_direct_absorption_percent": 0.0}, "structure": {"cell": {"a": 4.626, "b": 10.485, "c": 8.676}, "sites": [["Be", "4a", 0, 0, 0.25], ["Be", "4b", 0.5, 0, 0.25], ["Si", "8j", 0.1917, 0.1615, 0], ["O", "8j", 0.1464, 0.7983, 0], ["O", "16k", 0.2499, 0.4221, 0.3464]], "relaxed_in": "r²SCAN", "starting_structure": "a guess, made by putting other elements into another crystal's structure, and relaxing or resizing it with learned potentials"}, "ground_state": {"method": "r²SCAN", "program": "dft", "energy_above_hull_meV_per_atom": 28, "magnetic_order": "none"}, "notes_on_the_results": {"notes": ["Every transition is moved up by 1.19 eV, which makes the least direct gap 7.73 eV, as in HSE06. The band gap in HSE06 is 7.55 eV, and without phonons nothing is absorbed between the two.", "The transition across r²SCAN's least direct gap, at Γ, is forbidden or nearly so: its Kane energy 2|p|²/m is under 0.01 eV. The first transition at that point whose mean Kane energy is 1 eV or more lies 1.15 eV higher.", "Direct absorption that is under 1 per μm, but can still matter in a thick piece, begins at the least direct gap of 7.73 eV.", "Some polarisation reaches 1 per μm at 8.85 eV, and at 8.99 eV all of them do, a spread of 0.14 eV. By axis, it is first reached at 8.99 eV along a, 8.89 eV along b and 8.85 eV along c.", "Up to 15 eV, the mean ε₂, smoothed by 0.1 eV, has peaks of 3.1 at 12.1 eV and 3.3 at 14.0 eV.", "The remaining notes are on the crystal's structure and ground state.", "The crystal's relaxation began in space group C2/c with 20 atoms in the primitive cell, and ended within 0.03 Å of the higher symmetry of space group Ibam."]}, "run_times": {"this_property": ["HSE06 single point with band energies (20 atoms, 36 k-points, bands at 4 k-points): 19 s on 16 vCPUs (Intel Xeon).", "r²SCAN single point with independent-particle optics (20 atoms, 80 k-points, 20-point k-mesh for the optics, 105 bands, k·p interpolation between the k-points): 53 s on 4 vCPUs (Intel Xeon).", "r²SCAN single point with independent-particle optics (20 atoms, 80 k-points, 1 k-point for the optics, 39 empty bands): 20 s on 4 vCPUs (Intel Xeon).", "Together these used 9.9 vCPU-minutes."]}}